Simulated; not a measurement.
{"formula": "TiFeSn", "space_group": "Pnma", "property": "magnetic moments under pressure", "method": {"name": "r²SCAN, from cells of slightly less and more volume with the shape and atoms relaxed, at 0 K", "program": "dft", "known_error": "In our tests of r²SCAN on three strongly magnetic metals, the net moment's fall with pressure was within 12% of the measured one in two of them, but three times too small in YFe₂, and in 29 crystals whose d ln m/d ln V was 1 or more, another meta-GGA found no magnetic order in half, and typically differed by a factor of two in the rest."}, "notes": ["The values leave out spin–orbit coupling.", "The remaining notes are on the crystal's structure and ground state.", "r²SCAN puts the magnetic metals Cr, Fe and Co too low in energy beside many of their compounds, so one that has been made can seem unstable, most of all where that element is among its competing phases.", "r²SCAN can give a metal moments that are too large, or that the real one lacks, and can choose the wrong order."], "caution": "The crystal's structure or ground state is in some doubt; see the notes after the results.", "structure": {"cell": {"a": 5.892, "b": 4.427, "c": 7.706}, "sites": [["Ti", "4c", 0.0018, 0.25, 0.2666], ["Fe", "4c", 0.1778, 0.25, 0.5772], ["Sn", "4c", 0.2149, 0.25, 0.9162]], "relaxed_in": "r²SCAN", "starting_structure": "a guess, made by putting other elements into a known structure and scaling its cell"}, "values": {"log_moment_slope_with_log_volume": 1.38, "hydrostatic_bulk_modulus_GPa": 98.6}, "ground_state": {"method": "r²SCAN", "program": "dft", "energy_above_hull_meV_per_atom": 66, "magnetic_order": "antiferromagnetic"}, "notes_on_the_results": {"notes": ["With 2% less and more volume (steps of 0.02 in ln V), and the shape and atoms relaxed, in the same magnetic order, the pressure changes by +2.07 and −1.87 GPa, which is a bulk modulus of 98.6 GPa. Each 1% of volume changes a by 0.59%, b by 0.21% and c by 0.20%.", "The integral of the spin density's size, which is 1.17 μB per atom, changes by −2.79% when squeezed and by +2.73% when stretched, so d ln m/d ln V is 1.38.", "The remaining notes are on the crystal's structure and ground state.", "The crystal's relaxation moved far from the starting structure."]}, "run_times": {"this_property": ["r²SCAN relaxation in a fixed cell, 6 runs (12 atoms, 450 k-points, spin-polarised): from 63 s (3 steps) to 1.9 min (4 steps) on 16 vCPUs (Intel Xeon), summing to 8.6 min."]}}